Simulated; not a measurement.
{"material": "TiN(001) on NiGe(210) (MnP structure)", "family": "metal films on silicides and a germanide", "design": {"metal": "TiN(001)", "substrate": "NiGe(210)"}, "interface": "TiN(001) on NiGe(210) (MnP structure)", "metal_structure": "rock salt", "model": "A clean film on a clean face, at 0 K. It is strained to a common cell with at least six of its atoms to a layer, and never to a smaller one or a multiple of that, even where the two lattices match, so it usually meets the face at many different sites. The work of adhesion is the work to part them, or twice the metal's surface energy if that is less. The contact angle follows from it by the Young–Dupré equation.", "method": "r²SCAN+rVV10 with PAW at 450 eV, in the DFT code. The learned potential PET-MAD searched for the face's reconstruction and the film's placing, and DFT relaxed the lowest that it found, with the ceramic's lower half held and the film's outer layers rigid. There is no dipole correction. Each material's crystal and surface energy, and an insulator's band edges, were calculated once beforehand, and aren't among this design's timed runs.", "check_against_measurements": {"summary": "No measurement of wetting was found for these crystals, so the values are unchecked. On insulating oxides and halides, the same method's changes were 0.73 J/m² off, against 0.84 for predicting none.", "properties": {}}, "known_limit": "The work to part is the strained film's, while the metal's surface energy is the unstrained one. The contact angle, the cap on the work of adhesion and any interface energy therefore mix the two, and may be biased where the strain changes the film's area by over 5%, as it does in this cell. The size of that bias wasn't calculated.", "warnings": ["The film is perfectly ordered, and none of its elements is let gather at a face. Its contact angle is only formal."], "work_of_adhesion_J_per_m2": 1.47, "work_to_part_J_per_m2": 1.47, "work_to_part_before_sides_relax_J_per_m2": 2.12, "work_to_part_by_PET_MAD_J_per_m2": 0.73, "contact_angle_degrees": 100, "metal_surface_energy_J_per_m2": 1.78, "ceramic_surface_energy_mean_of_both_faces_J_per_m2": 1.72, "first_layer_above_highest_ceramic_atom_angstrom": 2.46, "first_layer_to_nearest_ceramic_atom": {"N–Ge": {"least_angstrom": 2.69, "mean_angstrom": 3.18}, "N–Ni": {"least_angstrom": 2.65, "mean_angstrom": 3.33}, "Ti–Ge": {"least_angstrom": 2.62, "mean_angstrom": 3.19}, "Ti–Ni": {"least_angstrom": 2.37, "mean_angstrom": 3.28}}, "in_the_top_angstrom_of_a_cell_of_the_bare_face": "2 Ge and 2 Ni", "area_angstrom2": 50.2, "film_principal_strains": [-0.0322, -0.0324], "angle_as_laid_between_film_shortest_in_plane_bond_and_face_shortest_repeat_degrees": 45.0, "k_mesh": [5, 3, 1], "crystals": ["NiGe is indexed in Pnma, with a = 5.301 Å, b = 3.433 Å, c = 5.782 Å, as DFT relaxed it. It started from the Crystallography Open Database's entry 9008935, which PET-MAD relaxed first."], "structure_relaxed_by_PET_MAD": {"cell_angstrom": [[0.0, 5.782, 0.0], [-8.674, 0.0, 0.0], [0.0, 0.0, 27.638]], "elements": ["Ge", "Ge", "Ni", "Ni", "Ni", "Ni", "Ge", "Ge", "Ge", "Ge", "Ni", "Ni", "Ni", "Ni", "Ge", "Ge", "Ge", "Ge", "Ni", "Ni", "Ni", "Ni", "Ge", "Ge", "Ge", "Ge", "Ni", "Ni", "Ni", "Ni", "Ge", "Ge", "Ti", "Ti", "Ti", "Ti", "Ti", "Ti", "N", "N", "N", "N", "N", "N", "Ti", "Ti", "Ti", "Ti", "Ti", "Ti", "N", "N", "N", "N", "N", "N", "Ti", "Ti", "Ti", "Ti", "Ti", "Ti", "N", "N", "N", "N", "N", "N", "Ti", "Ti", "Ti", "Ti", "Ti", "Ti", "N", "N", "N", "N", "N", "N"], "positions_angstrom": [[-2.735, 2.131, 5.501], [-7.071, 0.762, 5.5], [-4.778, 1.052, 5.89], [-0.441, 1.838, 5.889], [-6.066, 4.835, 6.836], [-1.729, 3.838, 6.836], [-8.047, 3.65, 6.747], [-3.71, 5.022, 6.747], [-5.585, 2.498, 7.448], [-1.247, 0.392, 7.448], [-7.528, 1.122, 7.849], [-3.192, 1.768, 7.849], [-0.14, 4.674, 8.862], [-4.478, 3.999, 8.862], [-2.131, 3.388, 9.092], [-6.468, 5.285, 9.092], [-8.179, 2.469, 9.58], [-3.875, 0.458, 9.613], [-1.484, 1.13, 9.76], [-5.84, 1.785, 9.846], [-2.813, 4.639, 10.863], [-7.157, 4.048, 10.93], [-4.823, 3.314, 11.312], [-0.445, 5.42, 11.201], [-2.29, 2.128, 11.855], [-6.617, 0.67, 11.918], [-4.264, 0.97, 11.944], [-8.597, 1.885, 11.856], [-5.602, 4.732, 13.08], [-1.233, 3.924, 12.766], [-7.657, 3.551, 13.181], [-3.282, 4.963, 13.141], [-12.79, 4.109, 15.701], [-9.888, 4.113, 15.203], [-15.669, 4.11, 15.705], [-12.796, 7.002, 15.803], [-9.897, 7.009, 15.834], [-15.68, 7.002, 15.791], [-11.306, 5.556, 15.731], [-8.473, 5.555, 15.696], [-14.245, 5.565, 15.688], [-11.323, 2.679, 15.697], [-8.486, 2.675, 15.763], [-14.223, 2.649, 15.698], [-14.238, 5.548, 17.886], [-11.335, 5.539, 17.886], [-8.461, 5.538, 17.87], [-14.234, 2.675, 17.871], [-11.336, 2.689, 17.872], [-8.463, 2.687, 17.884], [-12.785, 4.114, 17.832], [-9.897, 4.113, 17.897], [-15.683, 4.111, 17.846], [-12.785, 7.002, 17.839], [-9.898, 7.003, 17.855], [-15.684, 7.004, 17.832], [-12.789, 4.114, 20.025], [-9.897, 4.114, 20.025], [-15.68, 4.114, 20.025], [-12.789, 7.004, 20.025], [-9.897, 7.004, 20.025], [-15.68, 7.004, 20.025], [-11.343, 5.559, 20.025], [-8.451, 5.559, 20.025], [-14.234, 5.559, 20.025], [-11.343, 2.668, 20.025], [-8.451, 2.668, 20.025], [-14.234, 2.668, 20.025], [-14.234, 5.559, 22.138], [-11.343, 5.559, 22.138], [-8.451, 5.559, 22.138], [-14.234, 2.668, 22.138], [-11.343, 2.668, 22.138], [-8.451, 2.668, 22.138], [-12.789, 4.114, 22.138], [-9.897, 4.114, 22.138], [-15.68, 4.114, 22.138], [-12.789, 7.004, 22.138], [-9.897, 7.004, 22.138], [-15.68, 7.004, 22.138]]}, "structure_relaxed_by_DFT": {"cell_angstrom": [[0.0, 5.782, 0.0], [-8.674, 0.0, 0.0], [0.0, 0.0, 27.638]], "elements": ["Ge", "Ge", "Ni", "Ni", "Ni", "Ni", "Ge", "Ge", "Ge", "Ge", "Ni", "Ni", "Ni", "Ni", "Ge", "Ge", "Ge", "Ge", "Ni", "Ni", "Ni", "Ni", "Ge", "Ge", "Ge", "Ge", "Ni", "Ni", "Ni", "Ni", "Ge", "Ge", "Ti", "Ti", "Ti", "Ti", "Ti", "Ti", "N", "N", "N", "N", "N", "N", "Ti", "Ti", "Ti", "Ti", "Ti", "Ti", "N", "N", "N", "N", "N", "N", "Ti", "Ti", "Ti", "Ti", "Ti", "Ti", "N", "N", "N", "N", "N", "N", "Ti", "Ti", "Ti", "Ti", "Ti", "Ti", "N", "N", "N", "N", "N", "N"], "positions_angstrom": [[-2.735, 2.131, 5.501], [-7.071, 0.762, 5.5], [-4.778, 1.052, 5.89], [-0.441, 1.838, 5.889], [-6.066, 4.835, 6.836], [-1.729, 3.838, 6.836], [-8.047, 3.65, 6.747], [-3.71, 5.022, 6.747], [-5.585, 2.498, 7.448], [-1.247, 0.392, 7.448], [-7.528, 1.122, 7.849], [-3.192, 1.768, 7.849], [-0.14, 4.674, 8.862], [-4.478, 3.999, 8.862], [-2.131, 3.388, 9.092], [-6.468, 5.285, 9.092], [-8.214, 2.466, 9.563], [-3.91, 0.462, 9.602], [-1.513, 1.106, 9.774], [-5.867, 1.796, 9.858], [-2.828, 4.641, 10.836], [-7.147, 4.036, 10.884], [-4.831, 3.321, 11.347], [-0.432, 5.421, 11.24], [-2.346, 2.132, 11.865], [-6.674, 0.724, 11.989], [-4.323, 0.978, 11.928], [-8.655, 1.916, 11.827], [-5.644, 4.761, 13.068], [-1.291, 3.927, 12.78], [-7.703, 3.596, 13.129], [-3.323, 4.984, 13.112], [-12.796, 4.093, 15.593], [-9.899, 4.103, 15.145], [-15.684, 4.101, 15.604], [-12.815, 6.99, 15.637], [-9.904, 7.001, 15.702], [-15.672, 6.989, 15.631], [-11.313, 5.543, 15.653], [-8.48, 5.547, 15.628], [-14.246, 5.552, 15.593], [-11.333, 2.663, 15.616], [-8.496, 2.657, 15.674], [-14.235, 2.637, 15.601], [-14.241, 5.541, 17.725], [-11.341, 5.525, 17.739], [-8.469, 5.53, 17.74], [-14.238, 2.66, 17.726], [-11.34, 2.676, 17.735], [-8.465, 2.68, 17.74], [-12.798, 4.101, 17.748], [-9.904, 4.103, 17.791], [-15.684, 4.102, 17.762], [-12.787, 6.993, 17.728], [-9.904, 6.993, 17.753], [-15.694, 6.992, 17.721], [-12.794, 4.104, 19.918], [-9.903, 4.104, 19.918], [-15.686, 4.104, 19.918], [-12.794, 6.995, 19.918], [-9.903, 6.995, 19.918], [-15.686, 6.995, 19.918], [-11.348, 5.549, 19.918], [-8.457, 5.549, 19.918], [-14.24, 5.549, 19.918], [-11.348, 2.658, 19.918], [-8.457, 2.658, 19.918], [-14.24, 2.658, 19.918], [-14.24, 5.549, 22.03], [-11.348, 5.549, 22.03], [-8.457, 5.549, 22.03], [-14.24, 2.658, 22.03], [-11.348, 2.658, 22.03], [-8.457, 2.658, 22.03], [-12.794, 4.104, 22.03], [-9.903, 4.104, 22.03], [-15.686, 4.104, 22.03], [-12.794, 6.995, 22.03], [-9.903, 6.995, 22.03], [-15.686, 6.995, 22.03]]}, "run_times": ["search of a film's placings with PET-MAD (80 atoms): 54 s on 16 vCPUs (AMD EPYC).", "r²SCAN+rVV10 relaxation of a slab, 5 runs (32 to 80 atoms): 50 to 352 s each on 16 vCPUs (AMD EPYC, Intel Xeon)."]}